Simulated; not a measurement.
{"formula": "TiV4Ru5", "space_group": "P4/mmm", "property": "relaxed structure and formation energy", "method": {"name": "r²SCAN", "program": "dft", "known_error": "On magnetic metals in our tests, it missed measured formation enthalpies by 0.08 eV per atom and volumes by 2% on average. Its competing phases and elements may have used any of our builds. Put on one zero, their energies agreed within 0.13 meV per atom in nine of ten, but about one magnetic run in fifty ended in another state."}, "notes": ["A learned potential took the relaxation's first steps, and DFT finished it. No distortion of lower symmetry was looked for, except any that an order of spins or orbitals brings, so the crystal may be unstable against one.", "The hull is built from a list of measured and predicted phases of these elements, in the same method. Most of those were relaxed by a learned potential and then loosely by DFT, which in a few left the potential's cell as it was.", "In our tests the cohesive energies of 22 transition metals missed by 0.4 eV per atom on average, and a compound carries its elements' errors in proportion.", "The states at the Fermi level are averaged over about 0.1 eV.", "A label such as V1 counts that element's sites, in the structure's order.", "The formation energy is relative to ω-Ti (lower in r²SCAN than its usual form), bcc V and hcp Ru.", "Our list of phases has no other structure of this formula, so none was compared.", "r²SCAN can give a metal moments that are too large, or that the real one lacks, and can choose the wrong order."], "caution": "Some of these results are doubtful; see the notes after them.", "values": {"formation_energy_eV_per_atom": -0.404, "energy_above_hull_meV_per_atom": 27, "cohesive_energy_eV_per_atom": 5.89, "band_gap_eV": 0.0, "states_at_fermi_level_per_eV_per_atom": 0.9, "unenhanced_sommerfeld_coefficient_mJ_per_K2_per_mol_of_atoms": 2.11, "density_g_per_cm3": 9.22, "volume_Å3_per_atom": 13.63, "magnetic_order": "ferromagnetic", "kind_of_order_is_decided_in_this_method": false, "net_moment_μB_per_formula_unit": 3.16, "dimensions_of_bonding": 3, "is_polar": false, "nearest_neighbours_Å": {"V–Ru": 2.6, "Ti–Ru": 2.63}, "neighbours": {"Ti": "8 Ru at 2.63 Å, 4 Ti at 3.01 Å and 2 V at 3.05 Å", "V1": "8 Ru (4 at 2.60 and 4 at 2.61 Å), 5 V (1 at 2.99 and 4 at 3.01 Å) and 1 Ti at 3.05 Å", "V2": "8 Ru at 2.60 Å and 6 V (1 at 2.97, 1 at 2.99 and 4 at 3.01 Å)", "Ru1": "8 V at 2.60 Å and 6 Ru (2 at 2.98 and 4 at 3.01 Å)", "Ru2": "4 V at 2.61 Å, 4 Ti at 2.63 Å and 6 Ru (1 at 3.00, 4 at 3.01 and 1 at 3.08 Å)", "Ru3": "8 V at 2.60 Å and 6 Ru (1 at 2.98, 1 at 3.00 and 4 at 3.01 Å)"}, "lowest_mixture_of_other_formulas": [{"formula": "V5Ru3", "space_group": "Cmmm", "share_of_atoms": 0.4, "formation_energy_eV_per_atom": -0.367, "structure_is_from": "Alexandria"}, {"formula": "V3Ru5", "space_group": "Pbam", "share_of_atoms": 0.4, "formation_energy_eV_per_atom": -0.29, "structure_is_by_analogy": true}, {"formula": "TiRu", "space_group": "Pm-3m", "share_of_atoms": 0.2, "formation_energy_eV_per_atom": -0.839, "structure_is_from": "the Materials Project"}], "energy_above_that_mixture_meV_per_atom": 27}, "structure": {"cell": {"a": 3.01, "c": 15.045}, "sites": [["Ti", "1a", 0, 0, 0], ["V", "2g", 0, 0, 0.2027], ["V", "2g", 0, 0, 0.4012], ["Ru", "1d", 0.5, 0.5, 0.5], ["Ru", "2h", 0.5, 0.5, 0.1023], ["Ru", "2h", 0.5, 0.5, 0.3018]], "relaxed_in": "r²SCAN", "before_relaxation": {"source": "a calculated one from the Alexandria database", "space_group": "P4/mmm", "cell": {"a": 3.024, "c": 15.154}, "sites": [["Ti", "1a", 0, 0, 0], ["V", "2g", 0, 0, 0.2019], ["V", "2g", 0, 0, 0.4008], ["Ru", "1d", 0.5, 0.5, 0.5], ["Ru", "2h", 0.5, 0.5, 0.1026], ["Ru", "2h", 0.5, 0.5, 0.3035]]}}, "notes_on_the_results": {"notes": ["The magnetic order is undecided, since the lowest states are too close to rank with confidence."]}, "run_times": {"relaxation_and_ground_state": ["The learned potential PET-OMat, first guess at the structure, which DFT may not use (10 atoms): 9 s on 4 vCPUs (Intel Xeon).", "r²SCAN single point, 13 runs: from 9 s (10 atoms, 256 k-points, light settings) to 79 s (20 atoms, 128 k-points, spin-polarised, light settings) on 4 vCPUs (AMD EPYC), summing to 7.2 min.", "r²SCAN single point, 9 runs (spin-polarised): from 14 s (10 atoms, 676 k-points) to 43 s (20 atoms, 338 k-points) on 16 vCPUs (AMD EPYC), summing to 4.0 min.", "r²SCAN relaxation, 3 runs (spin-polarised): from 16 s (10 atoms, 288 k-points, 6 steps) to 70 s (20 atoms, 320 k-points, 4 steps) on 16 vCPUs (AMD EPYC), summing to 2.4 min.", "r²SCAN single point, 6 runs (spin-polarised, light settings): from 59 s (20 atoms, 128 k-points) to 4.9 min (10 atoms, 256 k-points) on 4 vCPUs (AMD EPYC), summing to 12 min.", "r²SCAN single point, 3 runs (20 atoms, 128 k-points, spin-polarised, light settings): 42 s to 8.2 min each on 16 vCPUs (AMD EPYC), summing to 14 min.", "r²SCAN single point with band energies (10 atoms, 676 k-points, bands at 169 k-points, spin-polarised): 25 s on 16 vCPUs (AMD EPYC).", "Together these used 6.9 vCPU-hours."]}}